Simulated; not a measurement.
{"series": "Capture at the (0/-1) level of Al_Si in silicon, alone and with a neighbouring defect", "what_changes": "the neighbour", "about": "These values are gathered from the members' own records, and the series may have further members that aren't given here. A pair of members is compared in the methods that have both. The methods disagree on it if two put it in opposite orders, each by more than any stated margin, and it's otherwise too close to tell if one is within that margin. Signs are counted likewise. A percentage is null where the mean size is within the margin. Agreement between methods doesn't show that they're right.", "quantities": [{"quantity": "the level above the valence band, in eV", "methods_and_checks": ["DFT, in supercells of 120 to 224 sites, with the screened hybrid HSE06, r²SCAN with 1/ε∞ of exact exchange (DD-r²SCAN), the middle-range hybrid HISS and plain r²SCAN. Each has its own band edges and its own curves, along the line between the two charges' minima. A small v is a vacancy. HSE06's levels passed their lab check, missing 55 measured ones, mostly in Si, Ge and GaN, by 0.13 eV on average (10% of the gap), while HISS's and r²SCAN's failed it. HSE06's differences within a host missed by 0.14 eV, nearly their own mean size, its only three in oxides were about 0.4 eV too shallow, and no gate oxide or silicon nitride was checked."], "members": [{"member": "Al_Si–v_Si", "note": "Its own record has further notes."}, {"member": "Al_Si–B_Si", "note": "Its own record has further notes.", "HSE06": 0.08, "DD-r²SCAN": 0.08}, {"member": "Al_Si–N_Si", "note": "Its own record has further notes.", "HSE06": 1.08, "DD-r²SCAN": 0.93, "HISS": 1.18}, {"member": "Al_Si–O_i", "note": "0 is never the stable charge.", "HISS": 0.34, "r²SCAN": 0.05}, {"member": "Al_Si–Al_Si", "HSE06": 0.47, "HISS": 0.62}, {"member": "Al_Si–Ni_i", "note": "Its own record has further notes.", "HSE06": 0.72, "DD-r²SCAN": 0.63, "HISS": 1.0}, {"member": "Al_Si–Zn_Si", "HISS": 0.29}, {"member": "Al_Si–Ga_Si", "HSE06": 0.49, "HISS": 0.64, "r²SCAN": 0.24}, {"member": "Al_Si–In_Si", "note": "Its own record has further notes.", "HSE06": 0.64, "DD-r²SCAN": 0.56, "HISS": 0.78, "r²SCAN": 0.39}, {"member": "Al_Si–Sn_Si", "note": "Its own record has further notes.", "HISS": 0.31}, {"member": "Al_Si–Pt_Si", "note": "Its own record has further notes.", "HSE06": 0.63, "DD-r²SCAN": 0.65, "HISS": 0.77}, {"member": "Al_Si–Au_Si", "note": "Its own record has further notes.", "HSE06": 0.58, "DD-r²SCAN": 0.58}]}, {"quantity": "the mean of the two charges' relaxation energies, in eV", "methods_and_checks": ["DFT, in supercells of 120 to 224 sites, with the screened hybrid HSE06, r²SCAN with 1/ε∞ of exact exchange (DD-r²SCAN), the middle-range hybrid HISS and plain r²SCAN. Each has its own band edges and its own curves, along the line between the two charges' minima. A small v is a vacancy. These missed their lab check: 20 in HSE06, mostly in GaN, were too large by 0.17 eV on average (53% of their mean), as an offset and not a factor, though changes within a host were good to 28%."], "members": [{"member": "Al_Si–v_Si", "note": "Its own record has further notes.", "HSE06": 0.07, "DD-r²SCAN": 0.04}, {"member": "Al_Si–B_Si", "note": "Its own record has further notes.", "HSE06": 0.08, "DD-r²SCAN": 0.03}, {"member": "Al_Si–N_Si", "note": "Its own record has further notes.", "HISS": 0.57}, {"member": "Al_Si–O_i", "note": "0 is never the stable charge. HSE06's, DD-r²SCAN's and HISS's rest on an extended curve.", "HSE06": 0.22, "HISS": 0.31}, {"member": "Al_Si–Al_Si", "HSE06": 0.26, "HISS": 0.36}, {"member": "Al_Si–Ni_i", "note": "Its own record has further notes.", "DD-r²SCAN": 0.11, "r²SCAN": 0.09}, {"member": "Al_Si–Zn_Si", "note": "HISS's rests on an extended curve.", "HSE06": 0.06, "DD-r²SCAN": 0.03}, {"member": "Al_Si–Ga_Si", "HSE06": 0.27, "HISS": 0.35}, {"member": "Al_Si–In_Si", "note": "Its own record has further notes.", "HSE06": 0.22, "HISS": 0.28}, {"member": "Al_Si–Sn_Si", "note": "Its own record has further notes. HSE06's and DD-r²SCAN's rest on an extended curve."}, {"member": "Al_Si–Pt_Si", "note": "Its own record has further notes.", "HSE06": 0.16}, {"member": "Al_Si–Au_Si", "note": "Its own record has further notes.", "r²SCAN": 0.1}]}, {"quantity": "the classical barrier to capturing an electron, in eV, where the level is in the gap and the curves give one under 2.5"}, {"quantity": "the classical barrier to capturing a hole, in eV, where the level is in the gap and the curves give one under 2.5", "methods_and_checks": ["DFT, in supercells of 120 to 224 sites, with the screened hybrid HSE06, r²SCAN with 1/ε∞ of exact exchange (DD-r²SCAN), the middle-range hybrid HISS and plain r²SCAN. Each has its own band edges and its own curves, along the line between the two charges' minima. A small v is a vacancy. These missed their lab check: half of 16 in HSE06 were 0.12 to 2.3 eV where the measured activation energy is under 0.09, so a high one doesn't show that the real capture is slow."], "members": [{"member": "Al_Si–v_Si", "note": "Its own record has further notes. HSE06's is not found, as too few points count. In HSE06 the carrier moves to other atoms on the way to the valence band, and the curves follow it."}, {"member": "Al_Si–B_Si", "note": "Its own record has further notes. HSE06's is 0.0 to 1.9, by where the extension begins. In HSE06 the range of the hole's barrier includes an extension from a point at which two orbitals seem to mix, which tends to be too high."}, {"member": "Al_Si–N_Si", "note": "Its own record has further notes. HSE06's is not found, as the level stops moving."}, {"member": "Al_Si–O_i", "note": "0 is never the stable charge. HSE06's, DD-r²SCAN's and HISS's rest on an extended curve.", "HSE06": 0.0, "DD-r²SCAN": 0.0, "HISS": 0.01}, {"member": "Al_Si–Al_Si", "note": "HSE06's is 0.2 to 0.3, by where the extension begins. DD-r²SCAN's rests on an extended curve."}, {"member": "Al_Si–Ni_i", "note": "Its own record has further notes. HSE06's is 0.7 to 2.0, by where the extension begins. In HSE06 the range of the hole's barrier includes an extension from a point at which two orbitals seem to mix, which tends to be too high."}, {"member": "Al_Si–Zn_Si", "note": "HSE06's is 0.2 to 0.4, by where the extension begins. DD-r²SCAN's and HISS's rest on an extended curve.", "HISS": 0.08}, {"member": "Al_Si–Ga_Si", "note": "HSE06's and DD-r²SCAN's rest on an extended curve."}, {"member": "Al_Si–In_Si", "note": "Its own record has further notes. HSE06's is 0.5 to over 2.5, by where the extension begins. HISS's rests on an extended curve. In HSE06 the range of the hole's barrier includes an extension from a point at which two orbitals seem to mix, which tends to be too high."}, {"member": "Al_Si–Sn_Si", "note": "Its own record has further notes. HSE06's and HISS's rest on an extended curve.", "HSE06": 0.02, "HISS": 0.06}, {"member": "Al_Si–Pt_Si", "note": "Its own record has further notes. HSE06's is 0.5 to 0.9, by where the extension begins."}, {"member": "Al_Si–Au_Si", "note": "Its own record has further notes. HSE06's, DD-r²SCAN's, HISS's and r²SCAN's rest on an extended curve."}]}]}